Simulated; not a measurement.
{"fragment": "Al(C2H5)3", "formula": "AlC6H15", "covered_by": "PF3*, 3 in the cell, or 2.9 a nm²", "face": "IrAl(110)", "about": "Part of a network of reactions for the thermal atomic layer deposition of IrAl on itself. The slab was cut from the crystal at rev-vdW-DF2's lattice (a = 3.006 Å), and is 6.5 Å thick, with its lowest 50% of atoms held and Al and Ir outermost. In rev-vdW-DF2 it had the lowest surface energy, by only 1 to 3%, of 8 endings of 5 low-index faces that aren't polar, each in its smallest cell, at chemical potentials midway between those of the film's equilibria with its two neighbouring solids. In rev-vdW-DF2's tests of this slab with Cl, CO and an adatom, a finer k-mesh than the energies' moved an energy of adsorption by up to 0.04 eV (2.2%), a wider cell (where the site was the same) by 0.02 eV (1.0%), and more held layers by 0.08 eV (4.1%), where the percentages are of those energies' mean size.", "method": "Plane-wave PAW DFT in our DFT code. rev-vdW-DF2 made the structures and vibrations, from starts that learned potentials proposed, and r²SCAN+rVV10, optB88-vdW and RPBE are single points on those structures. optB88-vdW is close kin to rev-vdW-DF2, so their agreement shows little. RPBE has no dispersion, so it binds large fragments too weakly, to the slab and to each other. A star marks what is adsorbed. Energies are electronic, with no zero-point energy unless they say so. PET-MAD ran with D3 dispersion. The slab is Al32Ir32, with its lowest 32 atoms held, in a cell of 1.02 nm² by 27.5 Å, with a dipole correction. Its k-mesh is 2×2 shifted for structures and 3×3 for energies, which are extrapolated from a Gaussian smearing of 0.2 eV. Each energy had a search for lower electronic states. rev-vdW-DF2's also tested for a magnet, and the other methods have spin only where it found one. In a bond or a structure the slab's atoms are marked (s) and the layer's (l), and z is from the slab's highest atom under the layer alone. Atoms count as bonded within 1.22 times the sum of their covalent radii plus 0.1 Å, and hollows of different stacking aren't told apart. Wavenumbers are with the slab held still, so by the reduced mass the stretch of a bond to one of its atoms is too low, by up to about half where that atom is much the lighter. The layer is held still too, so the stretch of a heavy atom's bond to one of its light atoms can be several times too low. The layer's copies are spectators, and whatever the equation names is added to them. Every structure has that same count, which stay whole on the slab but are arranged anew, and its energy is taken against the layer alone, as its own search arranged it, which needn't be the lowest way. What is added can squeeze the spectators into the rest of a small cell, which can cost more than on a wide face at this coverage. Only a metal atom that is added, bare or in a complex, may bond to spectators, and not if one of its ligands is their like. Any other bond to one counts as another species, and so as another step. Whether such a layer would form, or last at a process's temperature, isn't tested here.", "the_layer_alone_in_rev-vdW-DF2": {"copies_by_their_bonds": {"P to 1 Ir": 3}}, "known_errors": ["Against 9 binding energies of H, O and small molecules on Ru, Rh and Ir, derived from measurements, the mean absolute error was 0.33 eV (29% of the mean size) in rev-vdW-DF2, 0.49 (43%) in r²SCAN+rVV10, 0.33 (29%) in optB88-vdW and 0.29 (25%) in RPBE. In rev-vdW-DF2, all of them were too strong. RPBE's error is mostly that of NH₃ and two alkanes, which it binds too weakly or not at all. In rev-vdW-DF2, 7 differences between them of over 0.2 eV (0.61 on average) were 25% off, and 100% had the right sign. So rev-vdW-DF2 missed our pass mark (0.2 eV and 25%, with differences under 50% off and 85% right in sign). Trends between faces are barely tested. No measured case had a halogen, a precursor or a large ligand, or was on Mo or a compound.", "In all 26 whole reactions that were checked against tabulated enthalpies (of metal halides, carbonyls and RuO₄), all four methods put the way from the gaseous precursor to the film too far uphill, by a mean 1.6 to 1.9 eV a molecule (47% to 57% of the mean size). Their spread doesn't show this error, and how it's shared among the steps is unknown.", "That check is of clean faces. Among spectators only two values were checked, water's binding among O on Ru and CO's barrier to burning among O on Rh (with 0.44 of a layer, against the measured 0.5), and the mean absolute error was 0.18 eV (20% of the mean size) in rev-vdW-DF2, 0.33 (37%) in r²SCAN+rVV10, 0.18 (21%) in optB88-vdW and 0.27 (30%) in RPBE. These are too few for a pass.", "A lower arrangement may exist. A fragment that is no step's reactant has seldom had such a start.", "Of 161 random states and tops on covered faces, a search twice as long from another seed found one lower by over 0.1 eV for 29 (18%), by 1.12 eV at most, and only a higher one for 25. It found one for 1 of the 2 that had none.", "In 14 random cases with no spin in the narrower cells, VASP's r²SCAN+rVV10 gave the saddles' heights over their two ends within 0.008 eV of this program's on average (1.0% of their mean size), and 0.04 eV at worst."], "search": "The learned potential PET-MAD relaxed 56 starts, and then 32 changes to the lowest. The starts brought the free molecule down onto the layer or into a hole in it, or took its poses from the clean face, so a lower form may lie behind a barrier. One more had DFT's state on the clean face, held while the spectators settled. Some were set aside, as it broke up (18 starts); a spectator broke up (1 start); a spectator rose out of contact with the slab (1 start). Another learned potential relaxed the lowest again. DFT relaxed 6 of the proposed structures.", "reaction": "Al(C2H5)3(g) → Al(C2H5)3*", "its_energy_eV": {"covered": {"rev-vdW-DF2": -1.32, "r²SCAN+rVV10": -1.7, "optB88-vdW": -1.38, "RPBE": 0.92, "range": "2.62 eV, 197% of their mean size (0.38 eV without RPBE)", "signs": "differ, but only by RPBE's"}, "clean": {"rev-vdW-DF2": -2.06, "r²SCAN+rVV10": -2.34, "optB88-vdW": -2.05, "RPBE": -0.58}}, "rise_from_the_clean_face_eV": {"rev-vdW-DF2": 0.74, "r²SCAN+rVV10": 0.63, "optB88-vdW": 0.67, "RPBE": 1.5, "range": "0.87 eV, 98% of their mean size (0.11 eV without RPBE)", "signs": "agree"}, "entrance": "PET-MAD pressed the molecule through the layer onto the slab and lifted it off in several ways, and DFT relaxed only the highest point of the lowest one or two, with the height of its centre held and springs that keep its bonds from stretching far, which can raise it. A point whose layer then moved by over 0.8 Å is passed over, so the easiest way in may be lower. It lay 3.4 Å from the slab, and at -0.40 eV against the free molecule in rev-vdW-DF2. So no clear barrier over the gas was seen, but the potential may hide one further in. The layer moved by up to 0.5 Å in that relaxation, so a point further in may lie higher.", "in_rev-vdW-DF2": {"bonded": "Al to 1 Al and 2 Ir; C to 1 Ir", "bonded_on_the_clean_face": "Al to 1 Al and 2 Ir; C to 1 Ir", "bonds_to_the_slab_Å": {"Al1–Ir(s)": [2.61, 2.9], "Al1–Al(s)": [2.84], "C2–Ir(s)": [2.24]}, "own_bonds_Å": {"Al1–H4": 1.99, "C2–C5": 1.53, "Al1–C9": 2.05, "C9–C12": 1.53, "Al1–C16": 2.01, "C16–C19": 1.54}, "bader_charge_e": 0.41, "bader_charges_e": {"Al1": 2.09, "C2": -0.27, "C5": 0.03, "C9": -0.62, "C12": 0.03, "C16": -0.63, "C19": 0.03}, "work_function_eV": {"the_layer_alone": 5.23, "with_it": 4.87}, "wavenumbers_cm-1": "73 83 93 110 116 131 138 144 153 165 178 194 221 232 246 261 328 346 429 476 555 578 603 660 894 906 934 938 954 957 980 983 1010 1138 1158 1199 1202 1220 1223 1349 1354 1363 1375 1406 1416 1429 1440 1444 1452 1457 1479 2779 2818 2861 2904 2922 2928 2930 2956 2962 2979 2983 2992 3004 3016 3052", "to_the_nearest_spectators_Å": ["H8–F(l) 2.34", "H21–F(l) 2.50", "Al1–F(l) 3.01"], "structure_Å": "Al1 0.00 0.00 2.17; C2 2.42 0.99 1.93; H3 3.36 0.40 1.83; H4 1.92 0.24 2.60; C5 2.75 2.21 2.78; H6 3.18 1.90 3.75; H7 1.87 2.84 2.99; H8 3.48 2.85 2.26; C9 -0.65 1.83 2.82; H10 0.13 2.55 2.50; H11 -1.53 2.18 2.25; C12 -0.90 1.99 4.32; H13 0.05 2.01 4.88; H14 -1.42 2.94 4.54; H15 -1.51 1.18 4.75; C16 0.36 -1.23 3.72; H17 0.62 -2.23 3.35; H18 -0.64 -1.34 4.17; C19 1.35 -0.80 4.81; H20 1.38 -1.53 5.63; H21 2.38 -0.71 4.44; H22 1.08 0.17 5.25; Al(s) -1.24 1.19 -0.10; Ir(s) 1.41 1.22 -0.05; Ir(s) -0.32 -1.22 -0.11; F(l) 3.77 5.07 2.94; F(l) 3.38 -2.44 2.94; F(l) -2.90 0.11 2.96"}, "doubts": ["Some of these results are doubtful; see the notes after them."], "notes_on_the_results": {"doubts": ["Al(C2H5)3* is 0.22 eV higher in rev-vdW-DF2 in the lowest pose found with no bond past the usual limit.", "In rev-vdW-DF2 1 of 6 starts of Al(C2H5)3* didn't stay as they were. The lowest of those became Al(C2H5)2* + C2H5*, 0.02 eV above the given state, which may be short-lived.", "On PET-MAD 19 of 56 starts of Al(C2H5)3* broke up, so it may split where it reaches the slab, as most of those starts put it in a ready hole in the layer. Its state is only the lowest that stayed whole.", "Al(C2H5)3* on the clean face is 0.10 eV higher in rev-vdW-DF2 in the lowest pose found with no bond past the usual limit.", "In rev-vdW-DF2 1 of 5 starts of Al(C2H5)3* on the clean face didn't stay as they were. The lowest of those became Al(C2H5)2* + C2H5*, 0.34 eV below the given state, which may be short-lived.", "On PET-MAD 25 of 112 starts of Al(C2H5)3* on the clean face broke up, so it may split as it lands. Its state is only the lowest that stayed whole."]}, "run_times": ["a search for a fragment's layers with the learned potential PET-MAD (96 atoms): 1,671 s on 16 vCPUs (AMD EPYC).", "anneals by molecular dynamics, and relaxations with a learned potential, and not DFT (76 atoms): 103 s on one shared H100.", "relaxations with a learned potential, and not DFT, 2 runs (76 to 98 atoms): 1 to 4 s each on one shared H100.", "rev-vdW-DF2 relaxation of a slab in our DFT code, 11 runs (76 to 98 atoms): 43 to 241 s each on 16 vCPUs (AMD EPYC, Intel Xeon).", "rev-vdW-DF2 single point on a slab in our DFT code, with a search for lower electronic states, 7 runs (76 to 98 atoms): 18 to 1,212 s each on 16 vCPUs (AMD EPYC, Intel Xeon).", "a search for a fragment's poses with the learned potential PET-MAD (86 atoms): 1,029 s on 16 vCPUs (AMD EPYC).", "a search for a fragment's poses among spectators with the learned potential PET-MAD (98 atoms): 798 s on 16 vCPUs (AMD EPYC).", "a search for spectators' places around a held fragment with the learned potential PET-MAD (98 atoms): 188 s on 16 vCPUs (Intel Xeon).", "r²SCAN+rVV10 single point on a slab in our DFT code, with a search for lower electronic states, 4 runs (76 to 98 atoms): 124 to 172 s each on 16 vCPUs (AMD EPYC, Intel Xeon).", "optB88-vdW single point on a slab in our DFT code, with a search for lower electronic states, 4 runs (76 to 98 atoms): 36 to 118 s each on 16 vCPUs (AMD EPYC, Intel Xeon).", "RPBE single point on a slab in our DFT code, with a search for lower electronic states, 4 runs (76 to 98 atoms): 43 to 87 s each on 16 vCPUs (Intel Xeon).", "rev-vdW-DF2 force constants of an adsorbate by finite differences in our DFT code, 4 runs (98 atoms): 521 to 747 s each on 16 vCPUs (AMD EPYC, Intel Xeon).", "rev-vdW-DF2 relaxation with a molecule's height held in our DFT code, with the learned potential PET-MAD choosing the steps, 2 runs (98 atoms): 182 to 236 s each on 16 vCPUs (Intel Xeon)."]}